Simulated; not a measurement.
{"formula": "Y2PdAg", "space_group": "P4/mmm", "property": "orbital make-up of the electronic states", "method": {"name": "r²SCAN, with Löwdin's projections of the states", "program": "our DFT code", "known_error": "In our tests on 61 crystals, our DFT code and VASP agreed within 0.05 eV on a centre and 1 point on a share nine times in ten, but another choice of orbitals often changes a share by 10 to 60% of itself, and typically moves a centre by 0.1 eV, or by 0.3 for an early metal's d and 0.7 for a metal's p."}, "notes": ["Our DFT code projects the states on free atoms' orbitals, made orthogonal by Löwdin's method, and our own script averages over energy, so counts and shares are approximate.", "A shell's centre is the mean energy of the middle 80% of its filled states, over all its element's atoms, and its marks are the means around their 10% and 90% points. Its count includes its share of the bonds, so a formally empty shell has one too.", "Energies are from the Fermi level, and states are counted down to −12 eV, or −17 for Y 4d. A shell may have gaps between its marks, so its centre is a mean and needn't be a level. Weight in a distant band can pull a mark far out, and the centre too.", "Densities of states are of both spins, and are converged to about 5%, except beside narrow peaks and in dips. Those at the Fermi level are averaged over about 0.1 eV, so beside a steep edge they take in its tail.", "The rest of the states lies in shells that aren't named, such as most elements' outer s, or in no orbital, as between the atoms. Most metals' empty p shells aren't projected on, so their neighbours' counts and shares take in part of that weight.", "The d shell of Y is wide enough to take in part of the neighbours' states, so its weight in the filled states and at the Fermi level can be too high."], "structure": {"cell": {"a": 3.553, "c": 7.164}, "sites": [["Y", "2g", 0, 0, 0.2388], ["Pd", "1c", 0.5, 0.5, 0], ["Ag", "1d", 0.5, 0.5, 0.5]], "relaxed_in": "r²SCAN", "starting_structure": "a calculated one from the Alexandria database"}, "values": {"filled_shells": {"Y 4d": {"electrons_per_atom": 2.1, "centre_eV": -2.09, "lower_mark_eV": -4.7, "upper_mark_eV": -0.2}, "Pd 4d": {"electrons_per_atom": 9.3, "centre_eV": -3.35, "lower_mark_eV": -4.0, "upper_mark_eV": -2.5}, "Ag 4d": {"electrons_per_atom": 9.7, "centre_eV": -5.33, "lower_mark_eV": -5.6, "upper_mark_eV": -4.8}}, "states_at_the_fermi_level_per_eV_per_atom": 0.71, "mean_states_per_eV_per_atom_in_ranges_from_the_fermi_level": {"−1.5 to 0 eV": 0.5, "−0.3 to 0 eV": 0.67, "0 to 0.3 eV": 0.69, "0 to 1.5 eV": 0.86}, "shares_at_the_fermi_level_percent": {"Y 4d": 60, "Pd 4d": 8, "Ag 4d": 3, "the rest": 29}, "states_at_the_fermi_level_per_eV_per_atom_of_its_element": {"Y 4d": 0.86, "Pd 4d": 0.21, "Ag 4d": 0.076}}, "ground_state": {"method": "r²SCAN", "program": "our DFT code", "energy_above_hull_meV_per_atom": 22, "magnetic_order": "none"}, "notes_on_the_results": {"notes": ["Within 1.5 eV of the Fermi level the density of states, per eV and atom and averaged over about 0.1 eV, is highest (1.65) at +1.10 eV. It stays above half of that from +0.63 to +1.23 eV. Within 1.5 eV of the Fermi level it is lowest (0.19) at −1.45 eV."]}, "run_times": {"this_property": ["Our DFT code, r²SCAN single point with density of states (4 atoms, 500 k-points, 3,249-point k-mesh for the density of states): 22 s on 4 vCPUs (AMD EPYC)."]}}